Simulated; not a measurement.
{"formula": "LaNiPdSnAs", "space_group": "P4/nmm", "property": "plasma frequency and Fermi velocity", "method": {"name": "r²SCAN", "program": "The DFT code and BoltzTraP2 26.3.1", "known_error": "In our tests on 28 metals, its plasma frequencies missed the measured ones by 13% in the median and were mostly too high, most of all in the magnets Fe and FeSn, at 1.7 and 2.6 times the measured."}, "notes": ["BoltzTraP2 interpolated the bands from 660 irreducible k-points. The sums over the Fermi surface are at 300 K, without spin–orbit coupling. The plasma frequency is Drude's, unscreened. All electrons are taken to have one mean free path λ, which isn't calculated. Correlations that make electrons heavier are left out."], "structure": {"origin_choice": 2, "cell": {"a": 4.464, "c": 9.978}, "sites": [["La", "2c", 0.25, 0.25, 0.2721], ["Ni", "2c", 0.25, 0.25, 0.5926], ["Pd", "2a", 0.75, 0.25, 0], ["Sn", "2c", 0.25, 0.25, 0.852], ["As", "2b", 0.75, 0.25, 0.5]], "relaxed_in": "r²SCAN", "starting_structure": "a calculated one from the Open Quantum Materials Database"}, "values": {"plasma_frequency_eV": 3.59, "rms_fermi_velocity_1e5_m_per_s": 4.49, "resistivity_times_mean_free_path_1e-16_ohm_m2": 19.6, "lowest_plasma_frequency_eV": 1.68, "highest_plasma_frequency_eV": 4.23, "resistivity_times_mean_free_path_along_best_axis_1e-16_ohm_m2": 14.3, "resistivity_times_mean_free_path_along_worst_axis_1e-16_ohm_m2": 72.7}, "ground_state": {"method": "r²SCAN", "program": "dft", "energy_above_hull_meV_per_atom": 72, "magnetic_order": "none"}, "notes_on_the_results": {"notes": ["The plasma frequency is 4.23 eV in the ab plane and 1.68 along c, with a root mean square of 3.59. On their own k-mesh, these sums have 0.49 states per eV and atom at the Fermi level.", "The resistivity times λ is 14.3 × 10⁻¹⁶ Ω m² in the ab plane and 72.7 along c, with a harmonic mean of 19.6."]}, "run_times": {"this_property": ["r²SCAN single point with band energies (10 atoms, 256 k-points, bands at 50 k-points): 24 s on 4 vCPUs (AMD EPYC).", "r²SCAN single point with band energies, 6 runs (10 atoms, 256 k-points): from 11 s (bands at 115 k-points) to 24 s (bands at 660 k-points) on 16 vCPUs, summing to 1.9 min.", "BoltzTraP2, band interpolation and Boltzmann transport, 4 runs (10 atoms): from 3 s (5 bands, 50 irreducible k-points) to 6 s (6 bands, 660 irreducible k-points) on 4 vCPUs (AMD EPYC), summing to 18 s.", "Together these used 33 vCPU-minutes."]}}